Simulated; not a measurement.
{"formula": "VCo3Ni12", "space_group": "P4/mmm", "property": "orbital make-up of the electronic states", "method": {"name": "r²SCAN, with Löwdin's projections of the states", "program": "our DFT code", "known_error": "In our tests on 61 crystals, our DFT code and VASP agreed within 0.05 eV on a centre and 1 point on a share nine times in ten, but another choice of orbitals often changes a share by 10 to 60% of itself, and typically moves a centre by 0.1 eV, or by 0.3 for an early metal's d and 0.7 for a metal's p."}, "notes": ["Our DFT code projects the states on free atoms' orbitals, made orthogonal by Löwdin's method, and our own script averages over energy, so counts and shares are approximate.", "A shell's centre is the mean energy of the middle 80% of its filled states, over all its element's atoms, and its marks are the means around their 10% and 90% points. Its count includes its share of the bonds, so a formally empty shell has one too.", "Energies are from the Fermi level, and states are counted down to −12 eV, or −17 for V 3d. A shell may have gaps between its marks, so its centre is a mean and needn't be a level. Weight in a distant band can pull a mark far out, and the centre too.", "Densities of states are of both spins, and are converged to about 5%, except beside narrow peaks and in dips. Those at the Fermi level are averaged over about 0.1 eV, so beside a steep edge they take in its tail.", "The rest of the states lies in shells that aren't named, such as most elements' outer s, or in no orbital, as between the atoms. Most metals' empty p shells aren't projected on, so their neighbours' counts and shares take in part of that weight.", "The remaining notes are on the crystal's structure and ground state.", "r²SCAN puts the magnetic metals Cr, Fe and Co too low in energy beside many of their compounds, so one that has been made can seem unstable, most of all where that element is among its competing phases.", "r²SCAN can give a metal moments that are too large, or that the real one lacks, and can choose the wrong order."], "caution": "The crystal's structure or ground state is in some doubt; see the notes after the results.", "values": {"filled_shells": {"V 3d": {"electrons_per_atom": 4.0, "centre_eV": -2.8, "lower_mark_eV": -4.9, "upper_mark_eV": -0.6}, "Co 3d": {"electrons_per_atom": 7.7, "centre_eV": -3.12, "lower_mark_eV": -5.1, "upper_mark_eV": -0.8}, "Ni 3d": {"electrons_per_atom": 8.8, "centre_eV": -2.41, "lower_mark_eV": -4.4, "upper_mark_eV": -0.9}}, "states_at_the_fermi_level_per_eV_per_atom": 1.15, "mean_states_per_eV_per_atom_in_ranges_from_the_fermi_level": {"−1.5 to 0 eV": 1.45, "−0.3 to 0 eV": 1.02, "0 to 0.3 eV": 1.03, "0 to 1.5 eV": 0.95}, "shares_at_the_fermi_level_percent": {"Ni 3d": 65, "Co 3d": 24, "V 3d": 5, "the rest": 6}, "states_at_the_fermi_level_per_eV_per_atom_of_its_element": {"V 3d": 0.84, "Co 3d": 1.46, "Ni 3d": 1.0}}, "structure": {"cell": {"a": 3.499, "c": 14.013}, "sites": [["V", "1a", 0, 0, 0], ["Co", "1b", 0, 0, 0.5], ["Co", "2g", 0, 0, 0.2525], ["Ni", "1c", 0.5, 0.5, 0], ["Ni", "1d", 0.5, 0.5, 0.5], ["Ni", "2h", 0.5, 0.5, 0.2503], ["Ni", "4i", 0, 0.5, 0.125], ["Ni", "4i", 0, 0.5, 0.3758]], "relaxed_in": "r²SCAN", "starting_structure": "a calculated one from the Alexandria database"}, "ground_state": {"method": "r²SCAN", "program": "our DFT code", "energy_above_hull_meV_per_atom": 34, "magnetic_order": "antiferromagnetic", "kind_of_order_is_decided_in_this_method": false}, "notes_on_the_results": {"notes": ["Within 1.5 eV of the Fermi level the density of states, per eV and atom and averaged over about 0.1 eV, is highest (2.65) at −1.40 eV. Within 1.5 eV of the Fermi level it is lowest (0.37) at the upper end of that range.", "The remaining notes are on the crystal's structure and ground state.", "The magnetic order is undecided, since the lowest states are too close to rank with confidence."]}, "run_times": {"this_property": ["Our DFT code, r²SCAN single point with density of states (32 atoms, 300 k-points, 1,083-point k-mesh for the density of states, spin-polarised): 15 min on 16 vCPUs (Intel Xeon).", "Our DFT code, r²SCAN single point with density of states (32 atoms, 675 k-points, 1,083-point k-mesh for the density of states, spin-polarised): 70 min on 32 vCPUs (Intel Xeon).", "Our DFT code, r²SCAN single point with density of states, with its SCF unconverged (32 atoms, 675 k-points, 1,083-point k-mesh for the density of states, spin-polarised): 19 min on 16 vCPUs (Intel Xeon).", "Together these used 46 vCPU-hours."]}}